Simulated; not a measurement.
{"formula": "Rb2BaFeO4", "space_group": "I-4", "property": "magnetocrystalline anisotropy and orbital moments", "method": {"name": "r²SCAN with spin–orbit coupling, in the projected form, by second variation", "program": "dft", "known_error": "Our tests hardly cover such a crystal, and so don't give its error. r²SCAN has no unique form for spins that can tilt. On 60 random magnets with small cells, in the DFT code but with older PAW data and coarser k-meshes, the spin–orbit part in its multicollinear form, which we trust less, differed from the projected form's by a median of 21%, and had the other sign for 6. In the projected form, second variation came within 10% of self-consistent runs for 56 of the 58 of those that had both."}, "notes": ["These values belong to the calculated collinear order, which may well not be the real one, and another order would have others.", "In the calculated order, spins are opposed in half of the Fe–Fe pairs at 5.94 Å and in half at 6.38 Å. The real crystal's pattern can be another.", "None of the insulators with first-row d³ or high-spin d⁵ ions that we set against measurement had a measured anisotropy over 0.3 meV per magnetic atom. Where the calculated one was larger, PBE and r²SCAN have differed by as much as a factor of two or three.", "The anisotropy is for 0 K, and includes the dipolar energy. We haven't tested the orbital moments against measurements.", "The remaining notes are on the crystal's structure and ground state.", "In our tests on oxides, the gap in r²SCAN with a U missed measured ones by 0.5 eV on average, and was about as often too wide as too narrow.", "r²SCAN+U can choose the wrong magnetic order, or give one to a crystal that really has none."], "caution": "Some of these results are doubtful; see the notes after them.", "structure": {"cell": {"a": 6.383, "c": 7.731}, "sites": [["Rb", "2a", 0, 0, 0], ["Rb", "2c", 0, 0.5, 0.25], ["Ba", "2b", 0, 0, 0.5], ["Fe", "2d", 0, 0.5, 0.75], ["O", "8g", 0.17, 0.3005, 0.6629]], "relaxed_in": "r²SCAN+U (U = 2.5 eV on Fe)", "starting_structure": "a calculated one from the Alexandria database"}, "values": {"anisotropy_constant_MJ_per_m3": 0.85, "anisotropy_energy_meV_per_magnetic_atom": 0.84, "easy_axis": "[0 −0.02 1]", "direction_is_clear_of_the_known_error": null, "orbital_moments_μB": {"spins along [0 −0.02 1]": {"Fe": -0.007, "O": 0.004}, "spins along [1 0.03 0]": {"Fe": 0.015, "O": 0.002}}}, "ground_state": {"method": "r²SCAN+U", "program": "dft", "energy_above_hull_meV_per_atom": 68, "magnetic_order": "antiferromagnetic"}, "notes_on_the_results": {"notes": ["These values may be far off, even in sign, since it is an insulator whose Fe has 4 of one spin's d orbitals, and none of the other's, over 80% full.", "Spin–orbit coupling is added to the collinear state by second variation. In r²SCAN the spin moments within atomic spheres are Fe ±2.86, O ±0.15 μB. This calculation leaves out the U, so its moments and gap differ from the ground state's. Without spin–orbit coupling, and on a rough k-mesh, the gap is about 1.7 eV.", "The easiest direction comes out as [0 −0.02 1]. Spins along [1 0.03 0] cost 0.84 meV per magnetic atom more, and along [−0.03 1 0.01], the hardest, 0.85. The barrier between the first two is K = 0.85 MJ/m³. The order has less symmetry than the crystal, and this is for the domain whose spins are reversed by the shortest step along [111] and kept by that along [1 1 −1].", "In meV per magnetic atom, the energy along [1 0.03 0] less that along [0 −0.02 1] is made of +0.86 from spin–orbit coupling in second variation and −0.03 from the dipolar fields between the atoms (without a sample's shape). Half the change in each element's spin–orbit energy is Rb −0.01, Ba −0.05, Fe +0.91, O +0.02. That splits what two elements cause together equally between them, and would add up to the first part if second order were exact.", "Orbital moments are means over a site's atoms, projected on orthogonalised (Löwdin) atomic orbitals, in second variation, and positive where parallel to the atom's spin.", "The dipolar part is summed over the spin density of the run without spin–orbit coupling. It leaves out each atom's field on itself, taking an atom to be all the points that lie nearest to it. With touching spheres as the atoms, it would be +0.00 meV per magnetic atom, in place of −0.03.", "In its projected form, r²SCAN sees the spin density only along the direction that is being tested, so a tilt of the spins away from that direction has no exchange field.", "The finest k-mesh has 256 points, with a smearing of 0.05 eV. The directions are compared by their free energies at that smearing. The PAW data and the cutoff, of 594 eV, are the defaults of the DFT code."]}, "run_times": {"this_property": ["r²SCAN single point (16 atoms, 32 k-points, spin-polarised): 46 s on 4 vCPUs (Intel Xeon).", "NumPy and SciPy, dipolar sum over the spin density: 21 s on 4 vCPUs (Intel Xeon).", "r²SCAN single point with force-theorem magnetic anisotropy, continued from the converged state, 2 runs (16 atoms, 32 k-points, spin-polarised): 2.1 min and 8.8 min (256-point k-mesh for the non-self-consistent bands) on 4 vCPUs (Intel Xeon).", "Together these used 48 vCPU-minutes."]}}